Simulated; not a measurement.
{"formula": "ZrSiO4", "space_group": "I4_1/amd", "property": "the gap and the moments in a hybrid functional", "method": {"name": "a hybrid functional, starting from the crystal as relaxed in r²SCAN", "program": "dft", "settings": {"hybrid": "r2SCANh"}, "run_in": "r²SCANh", "as_run": ["The DFT code calculated the crystal as relaxed in r²SCAN, with no atom moved, in r²SCANh, which has 10% exact exchange at every range, with the rest of exchange and correlation from r²SCAN."], "in_general": "Bands and any moments are made self-consistent in the hybrid from the ground state's magnetic order, with atoms held and without spin–orbit coupling. The less a crystal screens, the more exact exchange it needs. In our tests against 125 nonmagnetic solids' measured gaps, HSE06 was mostly nearer where PBE0 gave under 5 eV, which averaged 0.5 too wide. PBE0 was nearer above. Beyond 6.5 eV both fell short. The DFT code gives the levels and the moments, and our own scripts find the band edges among them."}, "notes": ["The DFT code calculated the crystal as relaxed in r²SCAN, with no atom moved, in r²SCANh, which has 10% exact exchange at every range, with the rest of exchange and correlation from r²SCAN."], "values": {"band_gap_by_r²SCANh_in_eV": 6.18}, "structure": {"origin_choice": 2, "cell": {"a": 6.624, "c": 5.988}, "sites": [["Zr", "4a", 0, 0.75, 0.125], ["Si", "4b", 0, 0.25, 0.375], ["O", "16h", 0, 0.066, 0.1959]], "relaxed_in": "r²SCAN", "starting_structure": "a measured one from the Crystallography Open Database"}, "notes_on_the_results": {"notes": ["Band gap (r²SCANh): 6.18 eV, indirect, from Γ to a point near k = (0.42, 0.39, 0.45). The least direct gap is 6.43 eV, at Γ. r²SCAN's own gap is 5.24 eV, and its least direct gap is 5.46 eV. Here k is in the reciprocal axes of the conventional cell."]}, "run_times": {"this_calculation": ["r²SCANh single point with band energies (12 atoms, 45 k-points, bands at 5 k-points): 21 s on 16 vCPUs (Intel Xeon)."]}}